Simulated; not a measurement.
{"formula": "TiAu4", "space_group": "I4/m", "property": "surface energy and work function", "of": {"face": "(1 0 1)", "terminations": ["half a plane of Au, with Ti at 0.70 Å beneath it as cut", "half a plane of Au, with Au at 0.64 Å and Au at 1.36 Å beneath it as cut"]}, "method": {"name": "r²SCAN on a slab", "program": "dft", "known_error": "In our r²SCAN tests on four faces of Fe and Ni, work functions were 0.25 to 1.0 eV too low, and Fe's mean surface energy matched measurement; other magnets' are untested."}, "notes": ["The surface stress is rough: in our test on one face of a metal, it went from 0.8 to 1.9 N/m with the mesh and the thickness.", "The moments are sizes, for each element's outermost atoms, however deep those lie. Each is within a sphere whose radius is about 0.4 of its atom's shortest bond, so a change in that bond at the face changes the value by that alone.", "The cut leaves half of one plane on each side, and a face that ends in a whole plane can have very different values.", "The cut breaks 30.1 Au–Au (2.81 to 3.01 Å) and 22.1 Ti–Au (2.85 to 2.90 Å) bonds per nm², for the two new faces together.", "The slab's two sides differ, so its energy and stress are their means, and any pair of numbers is in the order of the terminations.", "The slab is bare and stoichiometric. A learned potential (PET-OMat) chose its cut and starting positions, from which r²SCAN relaxed it, with its middle held. A reconstruction may have been missed, and no other thickness was tried.", "The values leave out spin–orbit coupling."], "caution": "Some of these results are doubtful; see the notes after them.", "values": {"mean_surface_energy_J_per_m2": 1.46, "work_function_eV": [4.2, 4.77], "mean_tensile_surface_stress_averaged_over_directions_N_per_m": 2.0, "outer_atoms_move_out_from_slab_middle_A": [{"Au": -0.16}, {"Au": -0.21}], "moment_within_spheres_of_topmost_atoms_μB": [{"Ti": 1.0}, {"Ti": 0.44}], "their_moment_within_spheres_in_the_crystal_μB": [{"Ti": 0.57}, {"Ti": 0.57}]}, "structure": {"cell": {"a": 6.511, "c": 4.008}, "sites": [["Ti", "2a", 0, 0, 0], ["Au", "8h", 0.2061, 0.3949, 0]], "relaxed_in": "r²SCAN", "starting_structure": "a calculated one from the Materials Project", "slab": {"atoms": 40, "thickness_A": 13.7, "surface_cell": {"a": 6.51, "b": 7.65, "gamma": 90.0}}}, "ground_state": {"method": "r²SCAN", "program": "dft", "energy_above_hull_meV_per_atom": 0, "magnetic_order": "antiferromagnetic"}, "notes_on_the_results": {"notes": ["The slab was started in the crystal's magnetic order, and no other was tried, but the spins of some Ti atoms near a face turned over.", "Another cut of this face gives 1.48 J/m², as the mean of its two sides.", "Another cut of this face gives 1.49 J/m².", "The remaining notes are on the crystal's structure and ground state.", "Learned potentials relaxed some other structures of this formula and put them higher, and DFT didn't calculate them, so one may still be lower.", "Only some starts reach its moments, and DFT often gives such a metal moments that the real one lacks, so this one's may not be real."]}, "run_times": {"this_property": ["The learned potential PET-OMat, first guess at the structure, which DFT may not use (10 atoms): 7 s on 4 vCPUs (AMD EPYC).", "The learned potential PET-OMat, screening and relaxations of candidate slabs, 3 runs (at most 96 atoms): from 39 s (1 face) to 1.8 min (15 faces) on 16 vCPUs, summing to 3.2 min.", "r²SCAN relaxation in a fixed cell, 6 runs (spin-polarised, cell with vacuum): from 5.8 min (30 atoms, 36 k-points, 4 steps) to 2.2 h (40 atoms, 30 k-points, 6 steps) on 16 vCPUs, summing to 6.7 h.", "r²SCAN single point, 4 runs (spin-polarised, cell with vacuum): from 7.9 min (50 atoms, 48 k-points) to 38 min (40 atoms, 72 k-points) on 32 vCPUs (AMD EPYC), summing to 83 min.", "r²SCAN single point, 4 runs (spin-polarised): from 72 s (10 atoms, 1,260 k-points) to 11 min (30 atoms, 84 k-points, cell with vacuum) on 16 vCPUs, summing to 18 min.", "Together these used 157 vCPU-hours.", "These runs were for 5 cuts of its faces together."]}}